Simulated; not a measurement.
{"formula": "V2MoPt", "space_group": "P4/mmm", "property": "relaxed structure and formation energy", "method": {"name": "r²SCAN", "program": "dft", "known_error": "On magnetic metals in our tests, it missed measured formation enthalpies by 0.08 eV per atom and volumes by 2% on average. Its competing phases and elements may have used any of our builds. Put on one zero, their energies agreed within 0.13 meV per atom in nine of ten, but about one magnetic run in fifty ended in another state."}, "notes": ["A learned potential took the relaxation's first steps, and DFT finished it. No distortion of lower symmetry was looked for, except any that an order of spins or orbitals brings, so the crystal may be unstable against one.", "The values with spin–orbit coupling rest on a further run, with no atom moved and the spins started along c. All the others leave it out.", "The hull is built from a list of measured and predicted phases of these elements, in the same method. Most of those were relaxed by a learned potential and then loosely by DFT, which in a few left the potential's cell as it was.", "In our tests the cohesive energies of 22 transition metals missed by 0.4 eV per atom on average, and a compound carries its elements' errors in proportion.", "The states at the Fermi level are averaged over about 0.1 eV.", "The formation energy is relative to bcc V, bcc Mo and fcc Pt.", "Our list of phases has no other structure of this formula, so none was compared.", "r²SCAN can give a metal moments that are too large, or that the real one lacks, and can choose the wrong order."], "values": {"formation_energy_eV_per_atom": -0.338, "energy_above_hull_meV_per_atom": 88, "cohesive_energy_eV_per_atom": 5.5, "band_gap_eV": 0.0, "states_at_fermi_level_per_eV_per_atom": 0.88, "unenhanced_sommerfeld_coefficient_mJ_per_K2_per_mol_of_atoms": 2.08, "density_g_per_cm3": 11.28, "volume_Å3_per_atom": 14.46, "magnetic_order": "ferrimagnetic", "kind_of_order_is_decided_in_this_method": true, "net_moment_μB_per_formula_unit": 1.79, "formation_energy_with_spin_orbit_eV_per_atom": -0.342, "band_gap_with_spin_orbit_eV": 0.0, "states_at_fermi_level_with_spin_orbit_per_eV_per_atom": 0.9, "dimensions_of_bonding": 3, "is_polar": false, "nearest_neighbours_Å": {"V–Mo": 2.66, "V–Pt": 2.66}, "neighbours": {"V": "4 Mo at 2.66 Å, 4 Pt at 2.66 Å and 6 V (4 at 3.00 and 2 at 3.21 Å)", "Mo": "8 V at 2.66 Å, 4 Pt at 3.00 Å and 2 Mo at 3.21 Å", "Pt": "8 V at 2.66 Å and 4 Mo at 3.00 Å"}, "shortest_distances_of_other_pairs_Å": {"Pt–Pt": 3.21}, "lowest_mixture_of_other_formulas": [{"formula": "VMo2", "space_group": "I4/mmm", "share_of_atoms": 0.375, "formation_energy_eV_per_atom": -0.131, "structure_is_from": "Alexandria"}, {"formula": "VPt", "space_group": "Pmma", "share_of_atoms": 0.375, "formation_energy_eV_per_atom": -0.678, "structure_is_from": "the Materials Project"}, {"formula": "V3Pt", "space_group": "Pm-3n", "share_of_atoms": 0.25, "formation_energy_eV_per_atom": -0.492, "structure_is_from": "the Materials Project"}], "energy_above_that_mixture_meV_per_atom": 88}, "structure": {"cell": {"a": 4.247, "c": 3.208}, "sites": [["V", "2e", 0, 0.5, 0.5], ["Mo", "1a", 0, 0, 0], ["Pt", "1c", 0.5, 0.5, 0]], "relaxed_in": "r²SCAN", "before_relaxation": {"source": "a calculated one from the Alexandria database", "space_group": "P4/mmm", "cell": {"a": 4.191, "c": 3.308}, "sites": [["V", "2e", 0, 0.5, 0.5], ["Mo", "1a", 0, 0, 0], ["Pt", "1c", 0.5, 0.5, 0]]}}, "run_times": {"relaxation_and_ground_state": ["The learned potential PET-OMat, first guess at the structure, which DFT may not use (4 atoms): 9 s on 4 vCPUs (AMD EPYC).", "r²SCAN single point (4 atoms, 144 k-points, spin-polarised): 7 s on 4 vCPUs (AMD EPYC).", "r²SCAN relaxation (4 atoms, 686 k-points, spin-polarised, 6 steps): 28 s on 4 vCPUs (Intel Xeon).", "r²SCAN relaxation, 5 runs (spin-polarised): from 16 s (4 atoms, 3,388 k-points, 5 steps) to 53 s (8 atoms, 288 k-points, 6 steps) on 16 vCPUs, summing to 2.8 min.", "r²SCAN single point, 9 runs (light settings): from 4 s (4 atoms, 588 k-points) to 33 s (4 atoms, 588 k-points, spin-polarised) on 4 vCPUs, summing to 2.4 min.", "r²SCAN single point (8 atoms, 720 k-points, spin-polarised): 33 s on 16 vCPUs (Intel Xeon).", "r²SCAN single point with band energies (4 atoms, 3,388 k-points, bands at 333 k-points, spin-polarised): 9 s on 16 vCPUs (AMD EPYC).", "r²SCAN single point with density of states (4 atoms, 2,662 k-points, spin-polarised): 20 s on 4 vCPUs (AMD EPYC).", "r²SCAN+SOC single point with density of states (4 atoms, 2,662 k-points): 16 s on 16 vCPUs (AMD EPYC).", "Together these used 73 vCPU-minutes."]}}